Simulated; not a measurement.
{"formula": "HfMo2O8", "space_group": "P-31c", "property": "point defect", "of": {"defect": "Nb on Hf's site", "site": ["Hf", "4f", "1/3", "2/3", 0.0296]}, "method": {"name": "HSE06 supercell at one k-point, with the atoms held where r²SCAN+rVV10 left them after a search in PBEsol, and corrected for its size", "program": "VASP 6.6.1, with our DFT code for the band gap and the permittivities, and pydefect 0.10.1 for the correction", "known_error": "Twenty donors' levels were 0.13 eV from measured ones on average, but the eight deeper than 0.1 eV were 0.3 off and the worst 1.2."}, "notes": ["Charges from +1 to −1 were calculated, in a supercell of 66 atoms whose images lie 10.1 Å apart. There, at one mean-value k-point, away from Γ, VASP relaxed eleven defect structures with PBEsol, and then, with r²SCAN+rVV10, the best at each charge that the defect held. A relaxation stops, often at its first step in the second functional, once it is predicted to gain under 4 meV more in the first or 8 meV in the second, and that gain is counted. One that runs out of steps may have up to 50 meV left. The size correction (after Kumagai and Oba) uses a static permittivity of 7.2 to 13.3 by axis. Of two sites it is on the one that is lowest at a charge of +1, by 0.01 eV in PBEsol. Its other charges were started only there, and on another site its levels may differ.", "Where Nb has a partly filled d or f shell, its levels are less sure, since its structures and spins come from semilocal functionals, and a hybrid too can misplace such a shell.", "Each charge's spin was chosen at a k-point that splits degenerate levels, and in PBEsol unless another came close there, so a higher one may be the true one. Only the nearest neighbours are listed, so longer bonds may be left out.", "The remaining notes are on the crystal's structure and ground state.", "A real form can lie above another if it is made at high pressure or temperature. DFT can also misrank two forms, as r²SCAN puts rutile above anatase, and hcp Co above bcc.", "In a wide-gap oxide of Ti, V, Nb, Ta, Mo or W, the gap in r²SCAN+rVV10 is typically 0 to 15% below the measured edge of absorption, by our tests."], "caution": "Some of these results are doubtful; see the notes after them.", "structure": {"cell": {"a": 10.069, "c": 11.401}, "sites": [["Hf", "2b", 0, 0, 0], ["Hf", "4f", "1/3", "2/3", 0.0296], ["Mo", "12i", 0.0166, 0.3429, 0.6529], ["O", "12i", 0.0052, 0.1693, 0.1047], ["O", "12i", 0.0514, 0.3643, 0.8001], ["O", "12i", 0.1634, 0.4966, 0.1307], ["O", "12i", 0.1618, 0.5008, 0.5721]], "relaxed_in": "r²SCAN+rVV10", "starting_structure": "a calculated one from the Materials Project"}, "values": {"host_band_gap_eV": 4.67, "stable_charges": [1, 0, -1], "transition_levels": [{"charges": "+1/0", "above_valence_band_eV": 3.62, "below_conduction_band_eV": 1.04}, {"charges": "0/-1", "above_valence_band_eV": 4.42, "below_conduction_band_eV": 0.24}]}, "ground_state": {"method": "r²SCAN+rVV10", "program": "our DFT code", "energy_above_hull_meV_per_atom": 22, "magnetic_order": "none"}, "notes_on_the_results": {"notes": ["VASP then ran HSE06 on three of the defect's structures and on the perfect cell, with the atoms held. Those are the states that were stable in r²SCAN or might become so, with any other spin that lay lowest in PBEsol but that neither of the two could hold, and the hybrid hasn't tested any other charge. The valence-band top is the perfect cell's highest level, moved by r²SCAN's step from its k-point to the true top, and the gap of 4.7 eV is HSE06's by our DFT code. These values leave out spin–orbit coupling, which narrows the ground state's gap by 0.07 eV.", "As the Fermi level rises through the gap, the defect's charge goes from +1 to 0, then −1. (+1/0) lies 3.62 eV above the valence-band top and 1.04 eV below the conduction-band bottom. (0/−1) lies 4.42 eV above the valence-band top and 0.24 eV below the conduction-band bottom.", "Counting from the valence-band top, the study from r²SCAN+rVV10's energies, in the same gap, has (+1/0) at 3.54 eV; (0/−1) at 4.22 eV.", "At a charge of +1, it has 6 O at 1.99 Å, where Hf had 6 O at 2.06 Å. At a charge of 0, with one unpaired electron and 51% of the atoms' spin on one Nb, it has 6 O at 2.02 Å, where Hf had 6 O at 2.06 Å. At a charge of −1, with two unpaired electrons and 45% of the atoms' spin on one Nb, it has 6 O at 2.04 Å, where Hf had 6 O at 2.06 Å.", "In the study in r²SCAN, the last electron at a charge of −1 is bound hardly more deeply, if at all, than one that traps itself in the perfect crystal, which gains 0.38 eV with its self-interaction avoided. So it may belong or pass to the host, and that charge may not be stable. In such a compound of Mo, HSE06's gap may be too wide as well as too narrow, and the levels' depths err with it.", "The remaining notes are on the crystal's structure and ground state.", "The crystal lies 22 meV per atom above another structure of this formula, one from the Materials Project in space group C2/c."]}, "run_times": {"this_property": ["Our DFT code, r²SCAN single point (66 atoms, 12 k-points): 25 s on 4 vCPUs (AMD EPYC).", "Our DFT code, r²SCAN single point (66 atoms, 4×4×4 k-mesh): 26 s on 16 vCPUs (AMD EPYC).", "Our DFT code, r²SCAN single point with band energies, 3 runs (66 atoms): from 20 s (12 k-points, bands at 10 k-points) to 33 s (12 k-points, bands at 13 k-points) on 16 vCPUs (AMD EPYC), summing to 75 s.", "Our DFT code, HSE06 single point with band energies (66 atoms, 2×2×2 k-mesh, bands at 1 k-point): 5.0 min on 32 vCPUs (AMD EPYC).", "Our DFT code, r²SCAN DFPT Γ-point phonons, permittivity and Born charges with their ground state (66 atoms, 12 k-points, further k-points of its own for the field's response): 7.9 min on 16 vCPUs (AMD EPYC).", "pydefect, finite-size charge corrections, 13 runs: 2 to 3 s each on 4 vCPUs (AMD EPYC), summing to 33 s.", "Its runs, timed or not, include those on the perfect crystal, and the semilocal search for the defect's structures."]}}